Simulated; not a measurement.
{"formula": "La2MnRu2", "space_group": "Immm", "property": "Bader charges", "method": {"name": "r²SCAN, with Bader's analysis of the density", "program": "our DFT code", "known_error": "In our tests on over 100 crystals, our DFT code's and VASP's mean charges of an element differed by 0.01 e in the median, and by about 0.3 e at most, in perchlorates, where our DFT code's match a calculation with all the electrons."}, "notes": ["A Bader charge is not an oxidation state: in a salt it's usually smaller, and in an alloy it also counts how the atoms share the space.", "Our own script averages the atoms' charges, and gives any maximum of the density on a bond between two like atoms of a non-metal or metalloid to those atoms.", "Electrons between the atoms, as in an electride, count as an atom's unless the density has a maximum there.", "The remaining notes are on the crystal's structure and ground state.", "A non-collinear magnetic order, of which none was calculated, may be lower.", "r²SCAN can give a metal moments that are too large, or that the real one lacks, and can choose the wrong order."], "values": {"mean_charges_e": {"La": 1.21, "Mn": 0.26, "Ru": -1.34}, "mean_basin_volumes_Å3": {"La": 22.2, "Mn": 16.3, "Ru": 24.1}}, "structure": {"cell": {"a": 4.176, "b": 6.015, "c": 8.665}, "sites": [["La", "4i", 0, 0, 0.2989], ["Mn", "2b", 0, 0.5, 0.5], ["Ru", "4g", 0, 0.2542, 0]], "relaxed_in": "r²SCAN", "starting_structure": "a calculated one from the Alexandria database"}, "ground_state": {"method": "r²SCAN", "program": "our DFT code", "energy_above_hull_meV_per_atom": 52, "magnetic_order": "antiferromagnetic"}, "run_times": {"this_property": ["Our DFT code, r²SCAN single point with Bader charges (10 atoms, 405 k-points, spin-polarised): 58 s on 16 vCPUs (AMD EPYC)."]}}